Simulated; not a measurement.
{"formula": "C9H10NO9Sm", "space_group": "P-1", "property": "effective masses", "method": {"name": "r²SCAN+rVV10 without spin–orbit coupling or phonons, as the bare bands' conductivity masses, averaged over each edge's carriers at 300 K", "program": "Our DFT code and BoltzTraP2 26.3.1"}, "notes": ["A carrier's mass is the harmonic mean over directions.", "The distance to the next band is the least at one k-point, among the states within 0.1 eV of the edge.", "A density-of-states mass gives the effective density of states at 300 K, and can lie under the conductivity mass where a band isn't parabolic.", "Real 4f levels, which are left out, can lie within the gap, and then take the place of a band edge.", "Values are capped at 50 mₑ. A heavier mass is only rough, and the interpolation's noise can make it far too light.", "Coordinates of k are in the reciprocal axes of the conventional cell.", "The remaining notes are on the crystal's structure and ground state.", "Sm is calculated as trivalent, with its 4f electrons held in the core, so their moment and levels are left out. Its PAW file is pslibrary's, regenerated with an added f projector that was set by agreement with VASP.", "Sm's empty 4f level may really lie below the conduction band, and narrow the gap.", "The gap in r²SCAN+rVV10 is usually too narrow, unless a real 4f level lies inside it."], "caution": "Some of these results are doubtful; see the notes after them.", "structure": {"cell": {"a": 7.288, "b": 8.484, "c": 10.357, "alpha": 106.14, "beta": 98.69, "gamma": 94.44}, "sites": [["N", "2i", 0.1715, 0.0467, 0.4143], ["H", "2i", 0.0284, 0.6382, 0.6281], ["H", "2i", 0.0284, 0.7441, 0.261], ["H", "2i", 0.0993, 0.0449, 0.3206], ["H", "2i", 0.163, 0.4989, 0.6038], ["H", "2i", 0.1646, 0.6405, 0.3608], ["H", "2i", 0.268, 0.7374, 0.2537], ["H", "2i", 0.3423, 0.3205, 0.7201], ["H", "2i", 0.3369, 0.7932, 0.5855], ["H", "2i", 0.4071, 0.4516, 0.1043], ["H", "2i", 0.3924, 0.3508, 0.2056], ["Sm", "2i", 0.2668, 0.7429, 0.9057], ["C", "2i", 0.0306, -0.002, 0.0742], ["C", "2i", 0.086, 0.4622, 0.0259], ["C", "2i", 0.1656, 0.7471, 0.3216], ["C", "2i", 0.2127, 0.2001, 0.5101], ["C", "2i", 0.2156, 0.9025, 0.4368], ["C", "2i", 0.306, 0.203, 0.6414], ["C", "2i", 0.3046, 0.9065, 0.5644], ["C", "2i", 0.3481, 0.0584, 0.6676], ["C", "2i", 0.4378, 0.0618, 0.8095], ["O", "2i", 0.0581, 0.9261, 0.8376], ["O", "2i", 0.0615, 0.3623, 0.0916], ["O", "2i", 0.1395, 0.6005, 0.6714], ["O", "2i", 0.165, 0.3257, 0.477], ["O", "2i", 0.164, 0.9199, 0.0968], ["O", "2i", 0.2398, 0.51, -0.0022], ["O", "2i", 0.452, 0.9244, 0.8327], ["O", "2i", 0.5165, 0.587, 0.8259], ["O", "2i", 0.4928, 0.2001, 0.8955]], "relaxed_in": "r²SCAN+rVV10", "starting_structure": "a measured one from the Crystallography Open Database"}, "values": {"electron_mass_mₑ": 20, "electron_masses_by_direction_mₑ": {"at 9° from [101]": 11, "at 5° from the normal to the ac plane": 23, "at 21° from a": "over 50"}, "electron_mass_within_layers_mₑ": 28, "electron_density_of_states_mass_mₑ": 10, "effective_density_of_conduction_states_at_300_K_per_cm3": 8.4e+20, "conduction_bottom_at": "Γ", "distance_to_the_next_conduction_band_eV": 0.0, "hole_mass_mₑ": "over 50", "hole_masses_by_direction_mₑ": {"at 4° from b": 45, "along a": "over 50", "normal to the ab plane": "over 50"}, "hole_mass_within_layers_mₑ": "over 50", "hole_density_of_states_mass_mₑ": 19, "effective_density_of_valence_states_at_300_K_per_cm3": 2.1e+21, "valence_top_at": "zone-boundary point k = (0.5, −0.5, 0)", "distance_to_the_next_valence_band_eV": 0.12}, "ground_state": {"method": "r²SCAN+rVV10", "program": "our DFT code", "energy_above_hull_meV_per_atom": 120, "magnetic_order_without_4f_moments": "none"}, "notes_on_the_results": {"notes": ["Electrons, whose edge lies at Γ: 11.0 mₑ at 9° from [101], 22.9 at 5° from the normal to the ac plane and 61 at 21° from a, with a harmonic mean of 19.8. Within the layers the mass runs from 21.3 mₑ at 9° from b to 40.0 at 13° from a, with a harmonic mean of 27.8. Their density-of-states mass, with all bands and valleys, is 10.4 mₑ. At the edge's own wavevector, the next band lies 0.13 eV higher. Among the states within 0.1 eV of the edge, that vertical distance falls to zero.", "Holes, whose edge lies at the zone-boundary point k = (0.5, −0.5, 0): 44.9 mₑ at 4° from b, 300 along a and 4800 normal to the ab plane, with a harmonic mean of 120. Within the layers the mass runs from 44.9 mₑ at 4° from b to 300 along a, with a harmonic mean of 78, or 47.3 with the heavier counted as 50. Their density-of-states mass, with all bands and valleys, is 18.9 mₑ. At the edge's own wavevector, the next band lies 0.18 eV lower. Among the states within 0.1 eV of the edge, that vertical distance falls to about 0.12 eV.", "HSE06 puts the valence top at zone-boundary point k = (0, 0.5, −0.5), so the holes' masses may differ from these.", "The remaining notes are on the crystal's structure and ground state.", "Its volume ends 9% smaller than in the measured structure from which it began. The calculation leaves out thermal and zero-point expansion."], "on_the_method": {"known_error": "We have no test on bands as narrow as its electrons' and holes', whose masses depend strongly on the functional, and whose real carriers often hop as small polarons."}}, "run_times": {"this_property": ["Our DFT code, r²SCAN+rVV10 single point with band energies, 5 runs (60 atoms, 18 k-points): from 11 s (bands at 1 k-point) to 80 s (bands at 320 k-points) on 16 vCPUs (AMD EPYC), summing to 4.0 min.", "BoltzTraP2, band interpolation and Boltzmann transport (60 atoms, 6 bands, 169 irreducible k-points): 2 s on 4 vCPUs (AMD EPYC).", "Together these used 65 vCPU-minutes."]}}